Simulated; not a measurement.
{"formula": "CaMg6Ga", "space_group": "Amm2", "property": "relaxed structure and formation energy", "method": {"name": "r²SCAN", "program": "dft", "known_error": "On alloys and other crystals with few anions or none in our tests, it missed measured formation enthalpies by 0.05 eV per atom and volumes by 1.5% on average. Its competing phases and elements may have used any of our builds. Put on one zero, their energies agreed within 0.13 meV per atom in nine of ten, but about one magnetic run in fifty ended in another state."}, "notes": ["A learned potential took the relaxation's first steps, and DFT finished it. No distortion of lower symmetry was looked for, except any that an order of spins or orbitals brings, so the crystal may be unstable against one.", "The hull is built from a list of measured and predicted phases of these elements, in the same method. Most of those were relaxed by a learned potential and then loosely by DFT, which in a few left the potential's cell as it was.", "The states at the Fermi level are averaged over about 0.1 eV.", "A label such as Mg1 counts that element's sites, in the structure's order.", "The formation energy is relative to fcc Ca, hcp Mg and α-Ga.", "Our list of phases has no other structure of this formula, so none was compared.", "The relaxed crystal is itself among the listed phases, one from the Materials Project."], "caution": "Some of these results are doubtful; see the notes after them.", "structure": {"cell": {"a": 5.082, "b": 6.227, "c": 11.843}, "sites": [["Ca", "2a", 0, 0, 0], ["Mg", "2b", 0.5, 0, 0.1631], ["Mg", "2b", 0.5, 0, 0.6344], ["Mg", "4d", 0, 0.2477, 0.7459], ["Mg", "4e", 0.5, 0.2464, 0.3964], ["Ga", "2a", 0, 0, 0.4672]], "relaxed_in": "r²SCAN", "before_relaxation": {"source": "a calculated one from the Alexandria database", "space_group": "Amm2", "cell": {"a": 5.106, "b": 6.248, "c": 11.958}, "sites": [["Ca", "2a", 0, 0, 0], ["Mg", "2b", 0.5, 0, 0.1643], ["Mg", "2b", 0.5, 0, 0.6329], ["Mg", "4d", 0, 0.2475, 0.7453], ["Mg", "4e", 0.5, 0.2458, 0.3966], ["Ga", "2a", 0, 0, 0.4665]]}}, "values": {"formation_energy_eV_per_atom": -0.034, "energy_above_hull_meV_per_atom": 116, "cohesive_energy_eV_per_atom": 1.93, "band_gap_eV": 0.0, "states_at_fermi_level_per_eV_per_atom": 0.41, "unenhanced_sommerfeld_coefficient_mJ_per_K2_per_mol_of_atoms": 0.97, "density_g_per_cm3": 2.27, "volume_Å3_per_atom": 23.42, "magnetic_order": "none", "dimensions_of_bonding": 3, "is_polar": true, "nearest_neighbours_Å": {"Mg–Ga": 3.06, "Mg–Mg": 3.07, "Ca–Ga": 3.14}, "neighbours": {"Ca": "2 Ga at 3.14 Å and 10 Mg at 3.19 to 3.38 Å [anticuboctahedron]", "Mg1": "10 Mg at 3.13 to 3.53 Å and 2 Ca at 3.19 Å [anticuboctahedron]", "Mg2": "10 Mg at 3.13 to 3.48 Å and 2 Ga at 3.22 Å [anticuboctahedron]", "Mg3": "1 Ga at 3.06 Å, 8 Mg at 3.08 to 3.25 Å and 2 Ca at 3.31 and 3.38 Å", "Mg4": "8 Mg at 3.07 to 3.53 Å, 2 Ga at 3.08 Å and 2 Ca at 3.23 Å [anticuboctahedron]", "Ga": "8 Mg (2 at 3.06, 4 at 3.08 and 2 at 3.22 Å) and 2 Ca at 3.14 Å"}, "lowest_mixture_of_other_formulas": [{"formula": "CaMg2Ga", "space_group": "Cmcm", "share_of_atoms": 0.5, "formation_energy_eV_per_atom": -0.301, "structure_is_from": "Alexandria"}, {"formula": "Mg", "share_of_atoms": 0.5}], "energy_above_that_mixture_meV_per_atom": 116}, "notes_on_the_results": {"notes": ["In a separate calculation of its elastic constants at 0 K, a strain lowered the structure's energy, so it came out mechanically unstable. These values are for it undistorted.", "No moments survive from a start with parallel spins."]}, "run_times": {"relaxation_and_ground_state": ["The learned potential PET-MAD, first guess at the structure, which DFT may not use (8 atoms): 10 s on 4 vCPUs (AMD EPYC).", "r²SCAN single point, 4 runs (8 atoms): from 8 s (160 k-points, light settings) to 19 s (504 k-points) on 4 vCPUs (AMD EPYC), summing to 60 s.", "r²SCAN relaxation, 2 runs (8 atoms): 10 s (192 k-points, 4 steps) and 15 s (504 k-points, 5 steps) on 16 vCPUs (AMD EPYC).", "r²SCAN single point with band energies (8 atoms, 240 k-points, bands at 211 k-points): 10 s on 16 vCPUs (AMD EPYC).", "Together these used 14 vCPU-minutes."]}}